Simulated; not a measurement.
{"conductor": "Al3Li (L12)", "fault": "antiphase boundary on (0 0 1), with the vector 1/2[1 -1 0]", "series": ["Planar faults in Al3Li (L12)"], "method_of_the_energies": "Plane-wave PAW DFT in our DFT code, at 0 K, without vibrations or spin–orbit coupling. The periodic cell has 36 atoms, and two faults about 18 Å apart, which an inversion makes alike. r²SCAN relaxed its atoms (to 0.015 eV/Å, on a coarser mesh, and without the program's test for saddles) and its third vector. The energies are single points on a mesh of 736 k-points in the whole zone, in 2 layers along the normal, with a Gaussian smearing of 0.15 eV extrapolated to none, and with the search for lower electronic states on. Those in PBEsol and RPBE are on r²SCAN's structures, scaled evenly to each method's own bulk volume. The plane waves fade out smoothly around 450 eV in r²SCAN, 450 eV in PBEsol and 450 eV in RPBE. The fault's energy is the excess over the perfect crystal, on the same k-points in the plane, so that much of their error cancels.", "method_of_the_resistance": "Landauer transmission at zero bias between two semi-infinite perfect crystals, from plane-wave PAW DFT in our DFT code, in r²SCAN, PBEsol and LAK (the meta-GGA of Lebeda, Aschebrock and Kümmel), all on one structure. The junction's potential comes from a slab of 50 atoms, with about 15 Å or more of each crystal, k-points that span 38 Å or more, a Gaussian smearing of 0.1 eV and no search for lower electronic states. The program then solved that slab again with Fermi–Dirac occupations at 300 K, on k-points that it chose for an error of 2% in the resistance (256 inequivalent ones in r²SCAN, where the table of runs counts the first run's). Each crystal's potential comes from a bulk run of its own. The plane waves fade out smoothly around 300 eV in r²SCAN, 300 eV in PBEsol and 570 eV in LAK. The conductance per area, G, is averaged over the electrons' energies at 300 K, with the atoms at rest, and is summed over 3,011 inequivalent k-points in r²SCAN, which the program refined. With G₁ and G₂ the perfect crystals' ballistic conductances, the specific resistance is 1/G − (1/G₁ + 1/G₂)/2, a formula that takes the arriving electrons' directions to be randomised. 1 fΩ m² is 10⁻¹⁵ Ω m². The junction is one fault of the periodic cell, cut midway to the next on each side, and not relaxed again.", "structure_found_by": "The crystal above a plane was moved by the vector. r²SCAN relaxed that from a shaken start, in its smallest repeat. So it's the sharp fault, with no search for a wider or rebuilt one.", "tests": "For four faults in Cu, Ru and NiAl, a cell about 1.5 times as long, on finer meshes, changed the energy by under 1% and the resistance by under 3%. On 15 ordered grain boundaries in 11 conductors, 25 Å of each crystal in the slab changed the resistance by at most 0.5%. As a second code, SIESTA with TBtrans repeated 21 of our smaller general boundaries and faults in PBEsol, on the same structures and by the same formula. Of those, 9 had guests, and all were drawn at random. Our DFT code's whole resistance differed from SIESTA's by a median 0.9%, and by at most 19%.", "lab_check": "We found no usable measurement of the resistance of a boundary or fault in such a compound. On elemental metals' clean boundaries this method missed its lab check, as in earlier studies, since real polycrystals resisted up to several times as much. These energies haven't been compared with measurements.", "geometry": {"r²SCAN_lattice_constants_A": [4.001, 4.001, 4.001], "further_slide_as_it_relaxed_A": 0.0}, "energy_J_m2": {"r²SCAN": 0.101, "PBEsol": 0.085, "RPBE": 0.079}, "resistance": {"r²SCAN": {"specific_resistance_fOhm_m2": 0.394, "conductance_per_fOhm_m2": 0.6748, "perfect_crystal's_ballistic_conductance_per_fOhm_m2": 0.919, "percent_of_channels_reflected": 26.6, "program's_estimate_of_the_k_sum's_error_in_the_conductance_percent": 0.9}, "PBEsol": {"specific_resistance_fOhm_m2": 0.371, "conductance_per_fOhm_m2": 0.6966, "perfect_crystal's_ballistic_conductance_per_fOhm_m2": 0.939, "percent_of_channels_reflected": 25.8, "program's_estimate_of_the_k_sum's_error_in_the_conductance_percent": 0.8}, "LAK": {"specific_resistance_fOhm_m2": 0.416, "conductance_per_fOhm_m2": 0.6549, "perfect_crystal's_ballistic_conductance_per_fOhm_m2": 0.9, "percent_of_channels_reflected": 27.2, "program's_estimate_of_the_k_sum's_error_in_the_conductance_percent": 0.8}}, "its_range_across_methods_as_percent_of_their_mean": 11.4, "resistivity_that_one_such_fault_across_a_line_every_10_nm_would_add_uOhm_cm": {"r²SCAN": 3.94, "PBEsol": 3.71, "LAK": 4.16}, "copper_by_the_same_methods": {"of": "the mean of six asymmetric high-angle grain boundaries", "specific_resistance_fOhm_m2": {"r²SCAN": 0.185, "PBEsol": 0.184, "LAK": 0.19}, "this_one's_over_that": {"r²SCAN": 2.1, "PBEsol": 2.0, "LAK": 2.2}}, "the_fault": {"about": "In r²SCAN, against the perfect crystal with as many atoms. An atom is disturbed if its dozen or so nearest neighbours lie, as a root mean square, over 0.28 Å from their places on either side, where one of the wrong element counts as missing.", "repeat's_area_A2": 16.0, "excess_volume_A3_per_A2": -0.05, "disturbed_atoms_per_nm2": 12.5, "thickness_of_their_layer_A": 0.0, "change_in_pairs_within_3.42_A_per_nm2": {"Li–Li": 0.0, "Li–Al": 0.0, "Al–Al": 0.0}, "shortest_distances_A": {"Li–Li": {"here": 3.96, "in_the_bulk": 4.0}, "Li–Al": {"here": 2.8, "in_the_bulk": 2.83}, "Al–Al": {"here": 2.8, "in_the_bulk": 2.83}}, "roomiest_hole's_distance_to_its_atoms_A": {"here": 2.0, "in_the_bulk": 2.0}}, "structure": {"repeat_in_the_plane_A": [[4.0009, 0.0, 0.0], [0.0, 4.0009, 0.0]], "lower_crystal": {"fills_the_heights_below_A": -1.0, "vectors_A": [[-4.0009, 0.0, 0.0], [0.0, -4.0009, 0.0], [0.0, 0.0, 4.0009]], "atoms_A": [["Li", 0.0, 0.0, 0.0], ["Al", -2.0, -2.0, 0.0], ["Al", -2.0, 0.0, 2.0], ["Al", 0.0, -2.0, 2.0]]}, "atoms_between_A": [["Li", 0.0, 0.0, 0.0], ["Al", 2.0, 2.0, 0.0], ["Al", 2.004, 0.003, 1.996], ["Al", 0.004, 2.003, 1.996], ["Li", 0.007, 0.005, 3.977], ["Al", 2.008, 2.006, 3.989], ["Al", 0.01, 2.008, 5.975], ["Al", 2.01, 0.008, 5.976], ["Li", 0.014, 0.009, 7.937], ["Al", 2.014, 2.01, 8.006], ["Al", 0.017, 2.011, 9.971], ["Al", 2.02, 0.012, 9.974], ["Al", 0.025, 0.014, 11.942], ["Li", 2.025, 2.014, 12.008], ["Al", 2.029, 0.015, 13.971], ["Al", 0.029, 2.015, 13.971], ["Al", 0.032, 0.017, 15.956], ["Li", 2.032, 2.018, 15.97], ["Al", 0.036, 2.02, 17.952], ["Al", 2.036, 0.019, 17.952]], "upper_crystal": {"fills_the_heights_above_A": 18.952, "vectors_A": [[-4.0009, 0.0, 0.0], [0.0, -4.0009, 0.0], [0.0, 0.0, 4.0009]], "atoms_A": [["Li", 2.036, 2.02, 15.951], ["Al", 0.036, 0.019, 15.951], ["Al", 0.036, 2.02, 17.952], ["Al", 2.036, 0.019, 17.952]]}}, "run_times": ["r²SCAN relaxation of the bulk, in our DFT code (4 atoms): 6 s on one H100.", "r²SCAN relaxation of the faulted cell, in our DFT code (36 atoms): 21 s on 16 vCPUs (AMD EPYC).", "r²SCAN single points of the grains' perfect crystals, in our DFT code (4 atoms): 7 s on 16 vCPUs (AMD EPYC).", "r²SCAN single point of the bicrystal, in our DFT code (36 atoms): 15 s on one H100.", "r²SCAN single points of the grains' perfect crystals, in our DFT code (4 atoms): 12 s on one H100.", "PBEsol relaxation of the bulk, in our DFT code (4 atoms): 7 s on one H100.", "PBEsol single point of the bicrystal, in our DFT code (36 atoms): 12 s on one H100.", "PBEsol single points of the grains' perfect crystals, in our DFT code (4 atoms): 10 s on one H100.", "RPBE relaxation of the bulk, in our DFT code (4 atoms): 7 s on one H100.", "RPBE single point of the bicrystal, in our DFT code (36 atoms): 14 s on one H100.", "RPBE single points of the grains' perfect crystals, in our DFT code (4 atoms): 15 s on one H100.", "r²SCAN transmission in our DFT code (50 atoms): 48 s on one H100.", "PBEsol transmission in our DFT code (50 atoms): 54 s on one H100.", "LAK transmission in our DFT code (50 atoms): 89 s on one H100."]}